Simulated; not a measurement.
{"property": "adsorption energy", "adsorbate": "TiBr4", "adsorbate_name": "titanium tetrabromide", "adsorbate_formula": "Br4Ti", "surface": "bare TiN(100)", "series": ["Adsorption of compounds of Ti on bare TiN(100), changing the ligands", "Adsorption of the compounds MBr4 on bare TiN(100), changing the central atom M", "Adsorption of TiBr4 on the metals, nitrides and oxides that meet in selective deposition, changing the surface"], "definition": "The energy of the slab with one adsorbate, less those of the relaxed clean slab and the free adsorbate, so that a negative one means binding. It has no zero-point, thermal or spin–orbit term.", "method": "Plane-wave PAW DFT, with a dipole correction and Gaussian smearing of 0.2 eV, extrapolated to none. r²SCAN+rVV10 relaxed the slabs at a cutoff of 570 eV with a shifted 2×2 mesh, and their energies are single points with a Γ-centred 3×3 mesh. rev-vdW-DF2 and vdW-DF2 each relaxed the lowest structure and its references again, with no search of its own (so a looser form may be lower in it) and with the slab scaled to its own lattice, at 510 eV (570 for vdW-DF2). The free adsorbate is in a box, at Γ with 0.01 eV of smearing. The DFT code's cutoffs are the middle of a smooth edge, and its single points have its search for lower electronic states. The slab's runs have no spin, and that with the adsorbate was tested for a magnetic state.", "slab": "The slab was cut from the bulk crystal, with 4 atomic layers. The lowest 2 are held at the bulk's places. Its cell has 52 Ti and 52 N, and one adsorbate on one side, which is 0.86 per nm².", "search": "The learned potential PET-MAD with D3 and another learned potential proposed poses from 208 starts and 48 further moves. DFT took a few steps in 5 trials, and went on to relax 1. The search was for the whole molecule, and didn't look for its reactions, whose products may lie much lower. Starts were put in contact, so a barrier may lie between the gas and a structure here.", "known_errors": "Against 5 measured energies of small molecules on RuO₂, IrO₂ and TiN, r²SCAN+rVV10 failed our check. It missed them by 0.47 eV on average (41% of their mean), mostly binding too strongly. The other methods' errors in the energies were 31% in rev-vdW-DF2, 17% in vdW-DF2 and 36% in RPBE. None of those adsorbates had Br or Ti. Against the RPA on its own structures, on Cu, Ru, Mo and TiN, r²SCAN+rVV10 bound molecules more strongly by 0.42 eV on average (44%, in 38 cases), and atoms and radicals by 0.45 eV (12%, in 17). rev-vdW-DF2 did so by 21% and 13%. In 70 random cases, two searches that were at least as thorough as this one differed by over 0.05 eV in five (by up to 1.2 eV, or about 50%), and in a sixth only one of them found a minimum with the molecule whole. So a lower structure is missed in a few per cent or more. In 25 cases, 1.3 to 2 times the area moved the energy by 0.02 eV on average (1%), and 0.19 at most. On ten metallic faces two more held layers moved CO's and O's energies by 0.06 eV on average (2%), and by 0.13 at most. ", "adsorption_energy_eV": {"r²SCAN+rVV10": -4.34, "rev-vdW-DF2": -3.79, "vdW-DF2": -3.08}, "agreement": "The 3 functionals agree on the sign. They span 1.26 eV, or 29% of r²SCAN+rVV10's value.", "log10_of_the_desorption_rate_per_s": {"about": "Only an estimate, which takes the binding energy for the barrier. Its prefactor of 1e16 per second is assumed, and could be off by two or three powers of ten. Each 0.1 eV of error in the energy is about another, and r²SCAN+rVV10 mostly binds too strongly, so the true rate is probably higher, and may lie outside the range. A reaction may come first.", "150 °C": {"r²SCAN+rVV10": -36, "range_over_the_functionals": [-36, -21]}, "300 °C": {"r²SCAN+rVV10": -22, "range_over_the_functionals": [-22, -11]}}, "in_r²SCAN+rVV10": {"geometry": {"about": "A bond here is a distance within 0.4 Å of the sum of two covalent radii, or 0.3 Å with H.", "binding": "Its Ti is bonded to 1 N of the surface; 4 of its Br are each bonded to 1 Ti of the surface.", "bonds_to_the_surface": {"adsorbate Ti (which had bonds to 4 Br) to surface N (which had bonds to 5 Ti)": {"ang": [1.97], "bond_index_ICOBI": [0.8]}, "adsorbate Br (which had bonds to 1 Ti) to surface Ti (which had 5 N among its neighbours)": {"ang": [2.66, 2.66, 2.66, 2.66], "bond_index_ICOBI": [0.39, 0.39, 0.39, 0.39]}}, "height_of_its_lowest_Ti_over_the_outermost_N_and_Ti_ang": 2.16, "its_most_changed_bonds_free_and_adsorbed_ang": {"Br–Ti": [[2.32, 2.539], [2.321, 2.539], [2.32, 2.538], [2.321, 2.538]]}, "largest_move_in_the_slab_but_for_H_ang": {"Ti": 0.21}, "shortest_distance_to_its_periodic_images_ang": 5.98}, "parts_of_the_energy_eV": {"straining_the_slab": 0.96, "straining_the_adsorbate": 2.95, "between_its_periodic_images_without_the_slab": 0.0, "joining_the_two_in_those_shapes": -8.25}, "rVV10's_term_within_the_whole_eV": -0.78, "bader_charges_e": {"net_on_the_adsorbate's_atoms": -0.89, "at_its_closest_bonds_before_and_after": {"adsorbate Ti (which had bonds to 4 Br)": [1.87, 1.69], "surface N (which had bonds to 5 Ti)": [-1.78, -1.9], "adsorbate Br (which had bonds to 1 Ti)": [-0.47, -0.65], "surface Ti (which had 5 N among its neighbours)": [1.84, 1.83]}}, "dipole_of_the_free_adsorbate_debye": 0.0, "work_function_clean_and_covered_eV": [2.78, 4.09], "d_band_centre_of_the_clean_site_from_the_fermi_level_eV": {"Ti": 0.83}, "vibrations": {"about": "Harmonic and unscaled. The slab is fixed but for atoms bonded to the adsorbate (unless 6.5 or more times as heavy as their partner), so some modes are partly the slab's. The zero-point change is with all of it fixed. The adsorbed list has only modes with over 12% of their kinetic energy on the adsorbate, so it may lack the Ti–N and Br–Ti stretching against the surface, in which mostly the slab's lighter atom moves. Modes against the surface are rough, and those under 100 cm⁻¹ aren't listed.", "free_per_cm": [396, 395, 395, 232], "adsorbed_per_cm": [568, 296, 296, 289, 268, 259, 259, 232, 154, 149, 119, 119, 119, 110, 110, 110, 106], "change_of_zero_point_energy_on_adsorption_eV": 0.02}, "structure": {"about": "In Å, from the slab's nearest atom, with z along the outward normal.", "cell_ang": [[10.77, 0.0, 0.0], [0.0, 10.77, 0.0], [0.0, 0.0, 27.0]], "adsorbate": ["Ti 0.00 0.00 1.97", "Br 0.48 -2.43 2.51", "Br -0.48 2.43 2.51", "Br 2.43 0.48 2.51", "Br -2.43 -0.48 2.51"], "nearest_atoms_of_the_slab": ["N 0.00 0.00 0.00", "Ti -2.14 -0.42 -0.13", "Ti -0.42 2.14 -0.13", "Ti 0.42 -2.14 -0.13", "Ti 2.14 0.42 -0.13", "N 0.84 -4.18 -0.19", "N 4.18 0.84 -0.19", "N -0.84 4.18 -0.19", "N -4.18 -0.84 -0.19", "N 2.51 -1.68 -0.18", "N -2.51 1.68 -0.18", "N -1.68 -2.51 -0.18", "N 1.68 2.51 -0.18"]}}, "as_the_other_functionals_relaxed_it": {"rev-vdW-DF2": {"lattice_longer_by_percent": 0.1, "bond_from_its_Ti_to_N_ang": 1.96}, "vdW-DF2": {"lattice_longer_by_percent": 2.5, "bond_from_its_Ti_to_N_ang": 1.99}}, "orbital_levels_from_the_vacuum_eV": {"about": "An empty level within 1.2 eV of the vacuum is left out.", "r²SCAN+rVV10": {"free_adsorbate": {"highest_filled": -7.85, "lowest_empty": -4.44}}}, "runs_below": "They are those on the slab with its adsorbate, and any that ran out of memory. The references' had like inputs, and are left out with their warnings. The first steps were stopped after six on purpose, which the DFT code can call a failure.", "run_times": ["relaxations with a learned potential, and not DFT (109 atoms): 24 s on one shared H100.", "search for poses with the learned potential PET-MAD-S 1.6.0 and D3 (109 atoms): 634 s on 16 vCPUs (Intel Xeon).", "r²SCAN+rVV10 first steps from several poses in the DFT code, 2 runs (109 atoms): 240 to 660 s each on 8 vCPUs (AMD EPYC).", "r²SCAN+rVV10 forces at displaced structures, for vibrations, in the DFT code (109 atoms): 3,405 s on 8 vCPUs (AMD EPYC).", "r²SCAN+rVV10 single point (109 atoms): 1,042 s on 16 vCPUs (AMD EPYC).", "run in the DFT code that needed more memory: 362 s on 8 vCPUs (AMD EPYC).", "rev-vdW-DF2 relaxation (109 atoms): 88 s on 8 vCPUs (AMD EPYC).", "rev-vdW-DF2 single point (109 atoms): 49 s on 16 vCPUs (AMD EPYC).", "vdW-DF2 relaxation (109 atoms): 167 s on 8 vCPUs (AMD EPYC).", "vdW-DF2 single point (109 atoms): 67 s on 16 vCPUs (AMD EPYC)."]}